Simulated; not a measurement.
{"formula": "CuNi3O4", "space_group": "Cmmm", "property": "relaxed structure and formation energy", "method": {"name": "r²SCAN+U (U = 3 eV on Cu and 2.4 eV on Ni)", "program": "dft", "known_error": "On oxides, oxysalts and halides of mono- and divalent Cu in our tests, each left out of the fit of its elements' energies, it missed measured formation enthalpies by 0.02 eV per atom on average. Its competing phases and elements may have used one too. Put on one zero, their energies agreed within 0.13 meV per atom in nine of ten, but about one magnetic run in fifty ended in another state."}, "notes": ["A learned potential took the relaxation's first steps, and DFT finished it. No distortion of lower symmetry was looked for, except any that an order of spins or orbitals brings, so the crystal may be unstable against one.", "The hull is built from a list of measured and predicted phases of these elements, in the same method. Most of those were relaxed by a learned potential and then loosely by DFT, which in a few left the potential's cell as it was.", "The energies of the metals with a U, and of O₂, F₂ and Cl₂, each have a shift that is fitted to measured formation enthalpies.", "A label such as Ni1 counts that element's sites, in the structure's order.", "The formation energy is relative to Cu's fitted energy, Ni's fitted energy and O₂'s fitted energy.", "The relaxed crystal is itself among the listed phases, one from the Materials Project.", "Its gap is called direct or indirect in the zone of the magnetic cell, which is twice as large as the crystal's primitive cell and folds its bands.", "In our tests on ten oxides and oxychlorides of divalent Cu, the gap in r²SCAN with a U missed measured ones by 0.4 eV on average, and was from 1.0 too narrow to 0.4 too wide.", "r²SCAN+U can choose the wrong magnetic order, or give one to a crystal that really has none.", "Where Cu is beyond divalent, the gap and the moments can be false: r²SCAN with a U gave both to LaCuO₃, whose films are paramagnetic metals (Wang et al., arXiv:2504.07369, 2025)."], "caution": "Some of these results are doubtful; see the notes after them.", "structure": {"cell": {"a": 5.833, "b": 8.761, "c": 2.904}, "sites": [["Cu", "2a", 0, 0, 0], ["Ni", "2b", 0.5, 0, 0], ["Ni", "4f", 0.25, 0.25, 0.5], ["O", "4h", 0.2368, 0, 0.5], ["O", "4i", 0, 0.2706, 0]], "relaxed_in": "r²SCAN+U (U = 3 eV on Cu and 2.4 eV on Ni)", "before_relaxation": {"source": "a calculated one from the Materials Project", "space_group": "Cmmm", "cell": {"a": 5.863, "b": 8.874, "c": 2.932}, "sites": [["Cu", "2a", 0, 0, 0], ["Ni", "2b", 0.5, 0, 0], ["Ni", "4f", 0.25, 0.25, 0.5], ["O", "4h", 0.2366, 0, 0.5], ["O", "4i", 0, 0.2724, 0]]}}, "values": {"formation_energy_eV_per_atom": -1.093, "energy_above_hull_meV_per_atom": 35, "band_gap_eV": 0.95, "gap_is_direct": false, "least_direct_gap_eV": 1.45, "density_g_per_cm3": 6.79, "volume_Å3_per_atom": 9.28, "magnetic_order": "antiferromagnetic", "kind_of_order_is_decided_in_this_method": false, "net_moment_μB_per_formula_unit": 0.0, "dimensions_of_bonding": 3, "is_polar": false, "nearest_neighbours_Å": {"Cu–O": 2.0, "Ni–O": 2.01}, "neighbours": {"Cu": "6 O (4 at 2.00 and 2 at 2.37 Å) [CuO₆ octahedron, uneven bonds]", "Ni1": "6 O (2 at 2.01 and 4 at 2.11 Å) [NiO₆ octahedron, angles 87 to 93°]", "Ni2": "6 O (4 at 2.07 and 2 at 2.19 Å) [NiO₆ octahedron, angles 86 to 94°]", "O1": "2 Cu at 2.00 Å and 4 Ni (2 at 2.11 and 2 at 2.19 Å)", "O2": "5 Ni (1 at 2.01 and 4 at 2.07 Å) and 1 Cu at 2.37 Å"}, "shortest_distances_of_other_pairs_Å": {"Cu–Cu": 2.9, "Ni–Ni": 2.9, "Cu–Ni": 2.92}, "lowest_mixture_of_other_formulas": [{"formula": "NiO", "space_group": "Fm-3m", "share_of_atoms": 0.75, "formation_energy_eV_per_atom": -1.234, "structure_is_from": "the Materials Project"}, {"formula": "CuO", "space_group": "C2/c", "share_of_atoms": 0.25, "formation_energy_eV_per_atom": -0.813, "structure_is_from": "the Materials Project"}], "energy_above_that_mixture_meV_per_atom": 35}, "notes_on_the_results": {"notes": ["Another structure of this formula, one from the Materials Project in space group C2/m, lies 18 meV per atom below the crystal. That structure has a formation energy of −1.111 eV per atom and 9.4 Å³ per atom, and is listed with 8 atoms in its primitive cell. On its own mesh of k-points, that structure's gap is 1.7 eV in r²SCAN+U (a full calculation may find another magnetic order, and a gap that differs by about 1 eV).", "The magnetic order is undecided, since the lowest states are too close to rank with confidence.", "Occupations of the d shells' natural orbitals, out of 1 for each spin, with U = 3 eV on Cu and 2.4 eV on Ni: Cu, majority 1.00 × 3, 0.99 × 2 and minority 1.00 × 3, 0.99, 0.38; Ni1, majority 1.00 × 3, 0.99, 0.98 and minority 1.00 × 3, 0.18, 0.14; Ni2, majority 1.00 × 3, 0.99 × 2 and minority 1.00 × 3, 0.17, 0.14.", "The electrons with a U may settle in several states, and this is the lowest that a search found in this cell."]}, "run_times": {"relaxation_and_ground_state": ["The learned potential PET-OMat, first guess at the structure, which DFT may not use (8 atoms): 10 s on 4 vCPUs (AMD EPYC).", "r²SCAN+U single point (8 atoms, 120 k-points, spin-polarised): 15 s on 4 vCPUs (Intel Xeon).", "r²SCAN+U search for the lowest filling of the orbitals, 2 runs (spin-polarised, light settings): 6 s (16 atoms, 16 k-points) and 18 s (8 atoms, 45 k-points) on 4 vCPUs (AMD EPYC).", "r²SCAN+U single point, 22 runs: from 6 s (8 atoms, 240 k-points, spin-polarised, light settings) to 29 s (16 atoms, 120 k-points, spin-polarised, light settings) on 4 vCPUs, summing to 5.5 min.", "r²SCAN+U single point, 6 runs (spin-polarised): from 6 s (16 atoms, 5×5×5 k-mesh, light settings) to 15 s (16 atoms, 300 k-points) on 16 vCPUs (AMD EPYC), summing to 54 s.", "r²SCAN+U relaxation, 3 runs (spin-polarised): from 9 s (8 atoms, 250 k-points, 6 steps) to 12 s (8 atoms, 250 k-points, 5 steps) on 16 vCPUs (AMD EPYC), summing to 31 s.", "r²SCAN+U single point with band energies, 3 runs (16 atoms, 300 k-points, spin-polarised): from 13 s (bands at 26 k-points) to 29 s (bands at 240 k-points) on 16 vCPUs (AMD EPYC), summing to 60 s.", "Together these used 64 vCPU-minutes."]}}